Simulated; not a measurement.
{"formula": "Sc2Rh5AlB2", "space_group": "P4/mbm", "property": "surface energy and work function", "of": {"face": "(2 1 0)", "terminations": ["Sc, with 2 Rh (out of Rh3Al) at 0.11 Å and Sc at 0.83 Å beneath it as cut", "Sc, with RhAl (out of Rh3Al) at 0.11 Å and Sc at 0.83 Å beneath it as cut"]}, "method": {"name": "r²SCAN on a slab", "program": "dft", "known_error": "In our r²SCAN tests, work functions were 0.2 eV too low on average and up to 0.7 (37 faces of 16 crystals), and five elements' mean surface energies within 21% of measurement; compounds' are untested."}, "notes": ["The surface stress is rough: in our test on one face of a metal, it went from 0.8 to 1.9 N/m with the mesh and the thickness.", "The cut isn't flat, but goes round some atoms.", "The cut breaks 22.2 Sc–Rh (2.75 to 2.92 Å), 12.7 Rh–Al (2.60 Å), 12.7 Rh–Rh (2.71 to 2.99 Å), 6.3 Sc–B (2.63 to 2.82 Å) and 3.2 Rh–B (2.23 Å) bonds per nm², for the two new faces together.", "The slab's two sides differ, so its energy and stress are their means, and any pair of numbers is in the order of the terminations.", "The slab is bare and stoichiometric. A learned potential (PET-OMat) chose its cut and starting positions, from which r²SCAN relaxed it, with its middle held. A reconstruction may have been missed, and no other thickness was tried."], "structure": {"cell": {"a": 9.282, "c": 3.036}, "sites": [["Sc", "4g", 0.1751, 0.6751, 0], ["Rh", "2c", 0, 0.5, 0.5], ["Rh", "8j", 0.0707, 0.2163, 0.5], ["Al", "2a", 0, 0, 0], ["B", "4g", 0.3757, 0.8757, 0]], "relaxed_in": "r²SCAN", "starting_structure": "a calculated one from the Materials Cloud three-dimensional crystals database, as copied in the data set Massive Atomic Diversity", "slab": {"atoms": 60, "thickness_A": 12.5, "surface_cell": {"a": 3.04, "b": 20.76, "gamma": 90.0}}}, "values": {"mean_surface_energy_J_per_m2": 2.46, "work_function_eV": [4.22, 4.14], "mean_tensile_surface_stress_averaged_over_directions_N_per_m": 1.8, "outer_atoms_move_out_from_slab_middle_A": [{"Sc": -0.16}, {"Sc": -0.09}]}, "ground_state": {"method": "r²SCAN", "program": "dft", "energy_above_hull_meV_per_atom": 0, "magnetic_order": "none"}, "notes_on_the_results": {"notes": ["Another cut of this face gives 2.42 J/m², as the mean of its two sides."]}, "run_times": {"this_property": ["The learned potential PET-OMat, first guess at the structure, which DFT may not use (20 atoms): 8 s on 4 vCPUs (Intel Xeon).", "The learned potential PET-OMat, screening and relaxations of candidate slabs, 4 runs (at most 112 atoms): from 71 s (1 face) to 1.9 min (9 faces) on 16 vCPUs (AMD EPYC), summing to 6.0 min.", "r²SCAN relaxation in a fixed cell, 5 runs (cell with vacuum): from 37 s (40 atoms, 36 k-points, 5 steps) to 6.3 min (60 atoms, 24 k-points, 6 steps) on 16 vCPUs, summing to 15 min.", "r²SCAN single point, 8 runs: from 28 s (20 atoms, 756 k-points) to 5.2 min (60 atoms, 54 k-points, cell with vacuum) on 16 vCPUs, summing to 14 min.", "Together these used 9.2 vCPU-hours.", "These runs were for 5 cuts of its faces together."]}}